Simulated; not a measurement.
{"formula": "HfZr3Cu2", "space_group": "P4/mmm", "property": "Bader charges", "method": {"name": "r²SCAN, with Bader's analysis of the density", "program": "our DFT code", "known_error": "In our tests on over 100 crystals, our DFT code's and VASP's mean charges of an element differed by 0.01 e in the median, and by about 0.3 e at most, in perchlorates, where our DFT code's match a calculation with all the electrons."}, "notes": ["Sites are numbered by element in the order of the structure's list, and are given only where an element's atoms differ by 0.05 e or more.", "A Bader charge is not an oxidation state: in a salt it's usually smaller, and in an alloy it also counts how the atoms share the space.", "Our own script averages the atoms' charges, and gives any maximum of the density on a bond between two like atoms of a non-metal or metalloid to those atoms.", "Electrons between the atoms, as in an electride, count as an atom's unless the density has a maximum there.", "The values leave out spin–orbit coupling.", "The remaining notes are on the crystal's structure and ground state.", "r²SCAN can give a metal moments that are too large, or that the real one lacks, and can choose the wrong order."], "caution": "The crystal's structure or ground state is in some doubt; see the notes after the results.", "structure": {"cell": {"a": 3.219, "c": 11.069}, "sites": [["Hf", "1a", 0, 0, 0], ["Zr", "1d", 0.5, 0.5, 0.5], ["Zr", "2h", 0.5, 0.5, 0.1955], ["Cu", "2g", 0, 0, 0.3484]], "relaxed_in": "r²SCAN", "starting_structure": "a calculated one from the Alexandria database"}, "values": {"mean_charges_e": {"Hf": -0.03, "Zr": 0.89, "Cu": -1.24}, "charges_of_unlike_sites_e": {"Zr1": 1.23, "Zr2": 0.73}, "mean_basin_volumes_Å3": {"Hf": 22.6, "Zr": 17.6, "Cu": 19.1}, "electrons_outside_the_atoms_per_formula_unit": 0.17}, "ground_state": {"method": "r²SCAN", "program": "our DFT code", "energy_above_hull_meV_per_atom": 59, "magnetic_order": "ferromagnetic", "kind_of_order_is_decided_in_this_method": false}, "notes_on_the_results": {"notes": ["The density has maxima away from the nuclei, whose 0.17 electrons per formula unit belong to no atom.", "The remaining notes are on the crystal's structure and ground state.", "Another structure of this formula, one from OQMD in space group P4mm, lies 59 meV per atom below the crystal.", "The magnetic order is undecided, since the lowest states are too close to rank with confidence."]}, "run_times": {"this_property": ["Our DFT code, r²SCAN single point with Bader charges (6 atoms, 968 k-points, spin-polarised): 2.6 min on 4 vCPUs (Intel Xeon)."]}}